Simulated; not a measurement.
{"formula": "BiIn2SnTe4", "space_group": "P2/m", "property": "orbital make-up of the electronic states", "method": {"name": "r²SCAN+rVV10, with Löwdin's projections of the states", "program": "our DFT code", "known_error": "In our tests on 61 crystals, our DFT code and VASP agreed within 0.05 eV on a centre and 1 point on a share nine times in ten, but another choice of orbitals often changes a share by 10 to 60% of itself, and typically moves a centre by 0.1 eV, or by 0.3 for an early metal's d and 0.7 for a metal's p."}, "notes": ["Our DFT code projects the states on free atoms' orbitals, made orthogonal by Löwdin's method, and our own script averages over energy, so counts and shares are approximate.", "A shell's centre is the mean energy of the middle 80% of its filled states, over all its element's atoms, and its marks are the means around their 10% and 90% points. Its count includes its share of the bonds, so a formally empty shell has one too.", "Energies are from the Fermi level, and states are counted down to −17 eV. A shell may have gaps between its marks, so its centre is a mean and needn't be a level. Weight in a distant band can pull a mark far out, and the centre too.", "Densities of states are of both spins, and are converged to about 5%, except beside narrow peaks and in dips. Those at the Fermi level are averaged over about 0.1 eV, so beside a steep edge they take in its tail.", "The rest of the states lies in shells that aren't named, such as most elements' outer s, or in no orbital, as between the atoms.", "These states are calculated without spin–orbit coupling, which would split Bi 6p, In 5p, Sn 5p and Te 5p."], "structure": {"cell": {"a": 7.691, "b": 4.461, "c": 7.787, "beta": 109.26}, "sites": [["Bi", "1a", 0, 0, 0], ["In", "1f", 0, 0.5, 0.5], ["In", "1g", 0.5, 0, 0.5], ["Sn", "1e", 0.5, 0.5, 0], ["Te", "2m", 0.2507, 0, 0.7499], ["Te", "2n", 0.2509, 0.5, 0.2507]], "relaxed_in": "r²SCAN+rVV10", "starting_structure": "a calculated one from the Alexandria database"}, "values": {"filled_shells": {"Bi 6s": {"electrons_per_atom": 2.0, "centre_eV": -11.22, "lower_mark_eV": -13.2, "upper_mark_eV": -5.6}, "Bi 6p": {"electrons_per_atom": 2.7, "centre_eV": -3.66, "lower_mark_eV": null, "upper_mark_eV": -0.9}, "In 5s": {"electrons_per_atom": 1.6, "centre_eV": -4.28, "lower_mark_eV": -7.6, "upper_mark_eV": -0.4}, "In 5p": {"electrons_per_atom": 1.5, "centre_eV": null, "lower_mark_eV": null, "upper_mark_eV": -1.3}, "Sn 5s": {"electrons_per_atom": 1.9, "centre_eV": -6.33, "lower_mark_eV": -9.2, "upper_mark_eV": -1.1}, "Sn 5p": {"electrons_per_atom": 2.0, "centre_eV": null, "lower_mark_eV": null, "upper_mark_eV": -1.0}, "Te 5s": {"electrons_per_atom": 1.8, "centre_eV": -11.47, "lower_mark_eV": -12.7, "upper_mark_eV": -7.7}, "Te 5p": {"electrons_per_atom": 4.3, "centre_eV": -3.08, "lower_mark_eV": -6.0, "upper_mark_eV": -1.1}}, "states_at_the_fermi_level_per_eV_per_atom": 0.38, "mean_states_per_eV_per_atom_in_ranges_from_the_fermi_level": {"−1.5 to 0 eV": 0.37, "−0.3 to 0 eV": 0.41, "0 to 0.3 eV": 0.32, "0 to 1.5 eV": 0.37}, "shares_at_the_fermi_level_percent": {"Te 5p": 39, "In 5s": 25, "Bi 6p": 9, "Sn 5p": 9, "In 5p": 7, "Sn 5s": 4, "Te 5s": 3, "the rest": 3}, "states_at_the_fermi_level_per_eV_per_atom_of_its_element": {"Bi 6s": 0.013, "Bi 6p": 0.29, "In 5s": 0.38, "In 5p": 0.11, "Sn 5s": 0.11, "Sn 5p": 0.28, "Te 5s": 0.026, "Te 5p": 0.3}}, "ground_state": {"method": "r²SCAN+rVV10", "program": "our DFT code", "energy_above_hull_meV_per_atom": 44, "magnetic_order": "none"}, "notes_on_the_results": {"notes": ["Part of In 5p lies far down, among the s bands, which pull its lower mark down to −11.9 eV, and can pull its centre too, which comes out at −4.82 eV, so neither is given as a value.", "Part of Sn 5p lies far down, among the s bands, which pull its lower mark down to −10.4 eV, and can pull its centre too, which comes out at −3.79 eV, so neither is given as a value.", "Part of Bi 6p lies far down, among the s bands, which pull its lower mark down to −8.8 eV, so that isn't given as a value.", "Within 1.5 eV of the Fermi level the density of states, per eV and atom and averaged over about 0.1 eV, is highest (0.75) at +1.25 eV. Within 1.5 eV of the Fermi level it is lowest (0.050) at +0.55 eV."]}, "run_times": {"this_property": ["Our DFT code, r²SCAN+rVV10 single point with density of states (8 atoms, 200 k-points, 1,215-point k-mesh for the density of states): 38 s on 16 vCPUs (AMD EPYC)."]}}